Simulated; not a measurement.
{"formula": "MgZnSe2", "space_group": "Cm", "property": "surface energy and band edges", "of": {"face": "(1 1 -3)", "terminations": ["MgZnSe2, with MgZnSe2 at 2.05 Å beneath it as cut", "MgZnSe2, with MgZnSe2 at 2.05 Å beneath it as cut"]}, "method": {"name": "r²SCAN+rVV10 on a slab, with HSE06 for the band edges that are marked so", "program": "dft", "known_error": "In our tests on ten faces, ionisation energies were on average 0.4 eV off in HSE06 and 0.8 in r²SCAN, and up to 1.1 and 1.7 too low (MgO), and seven faces' affinities 0.3 and 0.4 eV off on average, and up to 0.9 and 1.2; the surface energy is untested."}, "notes": ["The cut breaks 4.2 Mg–Se (2.55 to 2.57 Å) and 4.2 Zn–Se (2.45 to 2.46 Å) bonds per nm², for the two new faces together.", "The slab's two sides end in the same planes, but their atoms may lie differently, so its energy and stress are their means, and any pair of numbers has one for each.", "The slab is bare and stoichiometric. A learned potential (PET-OMat) chose its cut and starting positions, from which r²SCAN+rVV10 relaxed it, with its middle held. A reconstruction may have been missed.", "The remaining notes are on the crystal's structure and ground state.", "The gap in r²SCAN+rVV10 is typically 20 to 30% too narrow, by our tests."], "values": {"mean_surface_energy_J_per_m2": 0.58, "ionisation_energy_eV": [6.25, 6.26], "electron_affinity_eV": [3.75, 3.76], "ionisation_energy_hse06_eV": [6.58, 6.59], "electron_affinity_hse06_eV": [3.58, 3.59], "mean_tensile_surface_stress_averaged_over_directions_N_per_m": 0.2, "outer_atoms_move_out_from_slab_middle_A": [{"Se": 0.16, "Mg": -0.36, "Zn": -0.51}, {"Se": {"least": 0.11, "greatest": 0.22}, "Mg": -0.4, "Zn": -0.52}]}, "structure": {"cell": {"a": 13.558, "b": 4.078, "c": 7.106, "beta": 99.82}, "sites": [["Mg", "2a", 0, 0, 0], ["Mg", "2a", 0.2461, 0, 0.7402], ["Zn", "2a", 0.4944, 0, 0.492], ["Zn", "2a", 0.7483, 0, 0.2495], ["Se", "2a", 0.1913, 0, 0.0683], ["Se", "2a", 0.4371, 0, 0.8005], ["Se", "2a", 0.6781, 0, 0.5452], ["Se", "2a", 0.932, 0, 0.3161]], "relaxed_in": "r²SCAN+rVV10", "starting_structure": "a calculated one from the Alexandria database", "slab": {"atoms": 72, "thickness_A": 18.4, "surface_cell": {"a": 7.08, "b": 13.56, "gamma": 79.8}}}, "ground_state": {"method": "r²SCAN+rVV10", "program": "dft", "energy_above_hull_meV_per_atom": 26, "magnetic_order": "none"}, "run_times": {"this_property": ["The learned potential PET-OMat, first guess at the structure, which DFT may not use (8 atoms): 7 s on 4 vCPUs (AMD EPYC).", "The learned potential PET-OMat, screening and relaxations of candidate slabs, 4 runs (at most 128 atoms): from 52 s (1 face) to 3.0 min (16 faces) on 16 vCPUs, summing to 5.8 min.", "r²SCAN+rVV10 relaxation in a fixed cell, 6 runs (cell with vacuum): from 27 s (48 atoms, 4 k-points, 4 steps) to 95 s (72 atoms, 6 k-points, 5 steps) on 16 vCPUs (AMD EPYC), summing to 6.0 min.", "r²SCAN+rVV10 single point, 15 runs: from 15 s (48 atoms, 2 k-points, cell with vacuum) to 2.0 min (32 atoms, 84 k-points, cell with vacuum) on 16 vCPUs (AMD EPYC), summing to 13 min.", "r²SCAN+rVV10 single point, 5 runs: from 10 s (8 atoms, 60 k-points) to 48 s (48 atoms, 2 k-points, cell with vacuum) on 4 vCPUs (AMD EPYC), summing to 1.8 min.", "r²SCAN+rVV10 single point with band energies, 3 runs (72 atoms, cell with vacuum): from 3.6 min (6 k-points, bands at 17 k-points) to 5.1 min (5 k-points, bands at 15 k-points) on 16 vCPUs, summing to 12 min.", "r²SCAN+rVV10 single point with band energies, 2 runs (8 atoms, bands at 1 k-point): 9 s (36 k-points) and 11 s (64 k-points) on 4 vCPUs (AMD EPYC).", "HSE06 single point (8 atoms, 64 k-points): 16 s on 16 vCPUs (AMD EPYC).", "HSE06 single point, 3 runs (48 atoms, cell with vacuum): from 7.6 min (2 k-points) to 26 min (3 k-points) on 16 vCPUs (AMD EPYC), summing to 41 min.", "Together these used 21 vCPU-hours.", "These runs were for 5 cuts of its faces together."]}}